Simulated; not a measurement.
{"formula": "Bi2OS2", "space_group": "P4/nmm", "property": "Seebeck coefficient against doping and temperature", "of": {"carriers": "holes"}, "method": {"name": "Boltzmann equation at a constant relaxation time, on r²SCAN's bands with spin–orbit coupling and without rVV10", "program": "The DFT code and BoltzTraP2 26.3.1", "known_error": "In our tests on 18 doped crystals with gaps under 1 eV in r²SCAN, it missed 76 measured coefficients by 24 μV/K in the median, and nine in ten by under 100. Our checks add no k-points between the lines that a note describes, so a value can occasionally be off by several times what they show, above all where many bands cross near an edge, as in a supercell."}, "notes": ["The undoped values hang on the gap, and the coefficient above all on the assumption that electrons and holes have the same relaxation time. At 300 K they hold only for a perfect crystal, since a real one's defects can outnumber so few carriers.", "Each mass is that of one parabolic band with as many holes and the same conductivity or Seebeck coefficient. Those are of the holes alone, and count the undoped crystal's own among them.", "While one sign of carrier conducts, the coefficient depends on how the relaxation time changes with energy, and not on its length. The second set of values has scattering in proportion to the density of states, which in doped crystals missed measurements by more, nearly always falling short, and sometimes had the wrong sign.", "The highest power factor is sought among the dopings of 10¹⁷ to 10²¹ per cm³ that give the coefficient the carriers' own sign, and leave the Fermi level within 0.5 eV of the gap.", "Doping only moves the Fermi level in the static crystal's bands, which is crude at 10²¹ per cm³. Phonon drag and polarons are left out, and whether the crystal can be so doped or so heated isn't calculated.", "The remaining notes are on the crystal's structure and ground state.", "The ground state's two gaps alone don't show whether spin–orbit coupling has inverted the bands.", "Without spin–orbit coupling, the gap in r²SCAN+rVV10 of a compound of Pb, Bi or Po can be far wider than the real one, as it is in PbTe and Bi₂Te₃.", "With spin–orbit coupling a gap in r²SCAN+rVV10 is usually too narrow, unless the bands are inverted, so it needn't be nearer the real one than the gap without."], "caution": "Some of these results are doubtful; see the notes after them.", "values": {"net_doping_per_cm3": [1e+18, 1e+19, 1e+20, 1e+21], "seebeck_coefficient_microvolt_per_K": {"300 K": [490, 292, 101, 15], "600 K": [264, 346, 156, 44], "900 K": [-20, 211, 196, 76]}, "seebeck_coefficient_with_scattering_by_density_of_states_microvolt_per_K": {"300 K": [490, 294, 101, -37], "600 K": [225, 334, 138, -39], "900 K": [-50, 173, 161, -23]}, "seebeck_coefficient_by_axis_microvolt_per_K": {"a": {"300 K": [491, 292, 101, 15], "600 K": [264, 346, 156, 43], "900 K": [-20, 211, 196, 74]}, "c": {"300 K": [null, null, null, 230], "600 K": [null, null, null, 271], "900 K": [null, null, null, 291]}}, "conductivity_over_relaxation_time_1e18_per_ohm_m_s": {"300 K": [0.12, 1.2, 10, 49], "600 K": [0.17, 1.0, 9.7, 49], "900 K": [1.0, 1.3, 8.5, 46]}, "conductivity_over_relaxation_time_by_axis_1e18_per_ohm_m_s": {"a": {"300 K": [0.18, 1.7, 16, 73], "600 K": [0.26, 1.5, 14, 73], "900 K": [1.6, 2.0, 13, 69]}, "c": {"300 K": [null, null, null, 0.39], "600 K": [null, null, null, 0.78], "900 K": [null, null, null, 1.1]}}, "undoped_seebeck_coefficient_microvolt_per_K": {"300 K": -117, "600 K": -65, "900 K": -55}, "undoped_seebeck_coefficient_with_scattering_by_density_of_states_microvolt_per_K": {"300 K": -216, "600 K": -106, "900 K": -81}, "undoped_seebeck_coefficient_by_axis_microvolt_per_K": {"a": {"300 K": -117, "600 K": -65, "900 K": -55}, "c": {"300 K": null, "600 K": null, "900 K": null}}, "undoped_conductivity_over_relaxation_time_1e18_per_ohm_m_s": {"300 K": 0.00059, "600 K": 0.15, "900 K": 1.0}, "undoped_conductivity_over_relaxation_time_by_axis_1e18_per_ohm_m_s": {"a": {"300 K": 0.00089, "600 K": 0.22, "900 K": 1.6}, "c": {"300 K": null, "600 K": null, "900 K": null}}, "undoped_carriers_of_each_sign_per_cm3": {"300 K": 2200000000000000.0, "600 K": 6.2e+17, "900 K": 5e+18}, "fermi_level_below_the_valence_band_top_eV": {"300 K": [-0.09, -0.03, 0.06, 0.38], "600 K": [-0.22, -0.11, 0.04, 0.35], "900 K": [-0.25, -0.19, 0.0, 0.32]}, "conductivity_mass_in_electron_masses": {"300 K": [0.24, 0.24, 0.27, 0.58], "600 K": [0.27, 0.28, 0.29, 0.58], "900 K": [0.31, 0.32, 0.33, 0.61]}, "seebeck_mass_in_electron_masses": {"300 K": [0.98, 0.96, 0.79, 0.51], "600 K": [0.78, 0.77, 0.7, 0.74], "900 K": [0.71, 0.71, 0.68, 0.88]}, "highest_power_factor_over_relaxation_time_1e10_W_per_m_K2_s": {"300 K": 13, "600 K": 24, "900 K": 33}, "doping_at_that_power_factor_per_cm3": {"300 K": 4e+19, "600 K": 8e+19, "900 K": 1e+20}, "seebeck_coefficient_at_that_power_factor_microvolt_per_K": {"300 K": 175, "600 K": 175, "900 K": 170}, "gap_of_these_bands_eV": 0.5}, "structure": {"origin_choice": 2, "cell": {"a": 3.948, "c": 13.913}, "sites": [["Bi", "2c", 0.25, 0.25, 0.0898], ["Bi", "2c", 0.25, 0.25, 0.6331], ["O", "2a", 0.75, 0.25, 0], ["S", "2c", 0.25, 0.25, 0.3924], ["S", "2c", 0.25, 0.25, 0.8129]], "relaxed_in": "r²SCAN+rVV10", "starting_structure": "a calculated one from the Materials Project"}, "ground_state": {"method": "r²SCAN+rVV10", "program": "dft", "energy_above_hull_meV_per_atom": 0, "magnetic_order": "none"}, "notes_on_the_results": {"notes": ["The undoped crystal's own electrons and holes change the coefficient by 10 μV/K or more up to 10¹⁸ per cm³ at 600 K and up to 10¹⁹ at 900 K, and the second set's often at heavier doping and lower temperature too. Those values, of which some even have their sign reversed, hang on the gap, and on giving electrons and holes the same relaxation time. r²SCAN usually makes a gap too narrow. HSE06 gives these bands a gap of 0.64 eV.", "The bands have a gap of 0.50 eV, against a gap of 1.10 eV without spin–orbit coupling.", "The sums count the calculated bands' states within 1.2 eV of the band edges, with BoltzTraP2's limit on the Fermi function's argument (fd._FD_XMAX) set to 60. For the second set, our script finds the mean squared velocity at each energy in bins of 0.005 meV, on up to eight randomly shifted k-meshes.", "BoltzTraP2 interpolated the bands from 562 k-points that symmetry leaves distinct, and misses further points near the edges by about 1 meV. The crystal's lattice planes lie up to 13.9 Å apart, so each k-point near a band edge was put on a line of 16 across the zone, at right angles to those planes. As a check, the sums were repeated with lines of half as many, and with a Fourier series that is smoother from one line to the next, each time with other random shifts. That changes the given tables of Seebeck coefficients and conductivities by 3% or less, with a coefficient's size taken as at least 86 μV/K and at most 500. Any that it changes by over 5%, or doesn't give, is null, as is an axis's coefficient wherever its conductivity is. So is any mass or power factor that rests on one, or itself changes by over 10%, or whose best doping isn't settled.", "The values without an axis are for grains of all orientations side by side. It can conduct under 5% as well along c as it does at best, so the coefficient there is of little use, and a few carriers of the other sign can set it."]}, "run_times": {"this_property": ["r²SCAN single point, 2 runs (10 atoms): 5 s (50 k-points) and 6 s (196 k-points) on 4 vCPUs.", "r²SCAN single point with band energies, 6 runs (10 atoms, 50 k-points): from 5 s (bands at 7 k-points) to 9 s (bands at 10 k-points) on 4 vCPUs, summing to 46 s.", "r²SCAN+SOC single point with band energies, 4 runs (10 atoms, 50 k-points): from 16 s (bands at 30 k-points) to 94 s (bands at 144 k-points) on 16 vCPUs (AMD EPYC), summing to 2.8 min.", "r²SCAN+SOC single point with band energies, 2 runs (10 atoms, 50 k-points, bands at 137 k-points): 10 to 11 min each on 4 vCPUs (Intel Xeon).", "BoltzTraP2, band interpolation and Boltzmann transport, 3 runs (10 atoms, 8 bands): from 23 s to 31 s (both of those: 562 irreducible k-points) on 4 vCPUs (AMD EPYC), summing to 81 s.", "Together these used 2.3 vCPU-hours."]}}